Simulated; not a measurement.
{"material": "amorphous In₈₁Ge₁₀Mg₉ oxide", "family": "amorphous oxide semiconductors", "design": {"base": "In", "second": "Mg", "second_percent": 9, "third": "Ge", "third_percent": 10, "fourth": null, "fourth_percent": 0}, "nominal_atomic_percent": {"Ge": 3.99, "In": 32.34, "Mg": 3.59, "O": 60.08}, "method": "One cell of this glass, which learned potentials quenched from the melt and DFT then relaxed. One cell's values scatter about the glass's. Springs kept the hot anions from pairing. So fast a quench leaves more disorder than a real glass has, and the composition may really crystallise or unmix. VASP then calculated the cells in r²SCAN+rVV10 at one k-point, without spin. A cell counts as relaxed if no force is over 0.15 eV/Å. A learned potential proposes how the ions follow a strain or a field, and directions in which it slides are pinned. That can leave one cell's modulus a fifth too high. The moduli are Voigt's averages, an upper bound. Neighbours are counted within 1.32 times the cation's usual distance to its three nearest anions, and their means are over the cations. The mean bond length averages each kind of bond's median. The formation energy is from the elements' crystals and molecules, whose runs had their own cutoff and k-meshes, with no correction. The electrons' responses are plain r²SCAN's. ε∞ is from our DFT code, by perturbation theory on a 3×3×3 mesh, with the cells as VASP had relaxed them. The ions' part of κ is VASP's, with Born charges from a finite field at one k-point. The spectrum is VASP's, of independent electrons on a 3×3×3 mesh, with the empty bands raised by HSE06's shift. Tauc's line is fitted where α is 30,000 to 200,000 per cm, and no gap is given where it ends well below the cells' lowest transitions. The index is at 633 nm, from our DFT code's ε∞, with that spectrum's dispersion.", "check_against_measurements": {"summary": "Against measurements on dense films and bulk glasses of oxides and oxynitrides, this method's mean error, and its root-mean-square error in a change, were: density 1% low and 5% (45 cases); Young's modulus 18% low and 21% (29 cases); index 1% high and 3% (34 cases); dielectric constant κ 3% low and 37% (76 cases); Tauc gap 13% low and 23% (31 cases, and 1 with no value). Over amorphous materials of all sorts, they were 1% high and 2% for 50 bond lengths, and 1% high and 13% for 53 coordination numbers. No formation energy or thermal conductivity was compared. Those cases had ε∞ from VASP's finite field at one k-point, so the index and κ with our DFT code's ε∞ haven't been compared with measurements.", "properties": {"density": {"bar": "met", "least_change_taken_as_resolved": "12%"}, "Young's modulus": {"bar": "missed, with an error in a change of 21% (23% among films), against a bar of 11% and 64% for predicting no change", "least_change_taken_as_resolved": "26%"}, "refractive index": {"bar": "missed, with an error in a change of 4.1% among films, against a bar of 3.5% and 19% for predicting no change", "least_change_taken_as_resolved": "7%"}, "dielectric constant κ": {"bar": "missed, with an error in a change of 37% (45% among films), against a bar of 15% and 90% for predicting no change", "least_change_taken_as_resolved": "57%"}, "mean bond length": {"bar": "missed, with an error in a change of 2.7% among films, against a bar of 2% and 22% for predicting no change", "least_change_taken_as_resolved": "4%"}, "mean coordination number": {"bar": "missed, with an error in a change of 13% (15% among films), against a bar of 10% and 69% for predicting no change", "least_change_taken_as_resolved": "17%"}}}, "atoms_in_the_cell": {"Ge": 4, "In": 32, "Mg": 4, "O": 60}, "density_g_per_cm3": 6.454, "youngs_modulus_gpa": 108.95, "mean_coordination": 5.45, "mean_bond_length_angstrom": 2.125, "formation_energy_ev_per_atom": -1.867, "static_dielectric_constant": 15.353, "refractive_index": 2.145, "bulk_modulus_gpa": 120.112, "shear_modulus_gpa": 40.387, "electronic_dielectric_constant": 4.318, "hse06_gap_between_levels_at_gamma_ev": 2.234, "failures": [], "structure_from_the_learned_potential": {"cubic_cell_side_angstrom": 10.924, "positions_angstrom": {"Ge": [[1.924, 1.482, 4.609], [9.526, 10.002, 8.779], [3.032, 10.116, 2.454], [8.109, 10.492, 5.457]], "In": [[0.756, 3.439, 9.544], [6.166, 6.778, 0.484], [6.031, 9.392, 2.807], [1.104, 9.429, 0.043], [10.067, 8.171, 6.239], [4.684, 10.883, 5.622], [3.28, 4.43, 0.79], [10.327, 6.786, 9.117], [3.701, 3.754, 4.404], [0.964, 5.028, 6.593], [8.85, 5.184, 5.585], [10.729, 9.976, 3.687], [4.165, 9.541, 8.622], [6.473, 0.999, 8.095], [7.075, 4.688, 8.449], [6.116, 3.111, 1.735], [1.301, 0.185, 7.82], [6.21, 10.315, 10.916], [8.796, 2.037, 3.077], [2.79, 6.568, 9.392], [8.782, 7.408, 2.92], [3.392, 6.917, 2.94], [0.523, 1.69, 1.411], [7.033, 8.282, 8.138], [3.694, 3.176, 7.912], [8.716, 1.738, 10.137], [0.233, 4.564, 3.298], [3.301, 1.253, 10.642], [4.806, 5.983, 6.538], [2.364, 8.141, 6.284], [8.84, 4.697, 0.718], [9.692, 2.139, 6.451]], "Mg": [[6.553, 2.835, 5.581], [6.148, 5.585, 3.473], [9.003, 9.858, 1.163], [0.625, 7.039, 1.528]], "O": [[2.87, 4.252, 6.283], [0.765, 8.735, 5.126], [6.828, 2.503, 3.605], [10.425, 8.667, 2.019], [2.343, 1.851, 8.76], [6.937, 5.108, 1.713], [1.031, 7.389, 10.504], [1.864, 5.654, 2.225], [0.085, 9.261, 7.947], [9.641, 3.332, 4.661], [1.706, 3.019, 3.751], [10.877, 3.549, 7.563], [7.546, 8.247, 1.448], [10.165, 10.176, 10.493], [2.529, 4.529, 9.442], [3.443, 6.808, 5.073], [5.77, 8.518, 9.908], [0.978, 1.332, 6.033], [3.002, 10.127, 6.786], [2.273, 8.544, 2.032], [8.022, 2.664, 0.957], [4.521, 10.299, 1.434], [7.851, 10.82, 9.446], [1.672, 0.097, 3.534], [4.635, 2.782, 0.393], [4.997, 4.704, 8.217], [7.648, 1.14, 6.319], [8.851, 8.328, 9.211], [10.043, 0.731, 8.09], [6.547, 10.281, 4.644], [1.985, 2.831, 0.534], [9.964, 5.959, 2.03], [9.494, 0.504, 4.801], [9.972, 0.462, 2.206], [1.305, 6.733, 7.73], [4.403, 4.585, 2.652], [8.956, 8.939, 4.48], [7.908, 3.782, 6.736], [6.711, 6.543, 7.178], [4.056, 6.318, 0.182], [10.247, 3.29, 2.005], [4.962, 0.422, 9.6], [8.491, 9.529, 6.955], [2.047, 0.126, 1.104], [3.836, 7.572, 7.85], [4.028, 9.701, 3.901], [7.221, 2.66, 9.119], [10.668, 1.909, 10.419], [10.309, 4.973, 10.129], [5.786, 9.937, 7.336], [10.919, 5.796, 4.941], [2.391, 10.158, 9.519], [7.589, 5.79, 10.121], [5.379, 7.337, 2.655], [3.682, 1.595, 4.61], [5.07, 1.887, 6.798], [7.274, 10.817, 1.633], [5.508, 4.548, 5.123], [9.547, 6.431, 7.177], [7.774, 6.275, 4.274]]}}, "structure_relaxed_by_dft": {"cubic_cell_side_angstrom": 10.892, "positions_angstrom": {"Ge": [[1.918, 1.473, 4.609], [9.485, 9.969, 8.737], [3.023, 10.098, 2.46], [8.091, 10.45, 5.45]], "In": [[0.768, 3.41, 9.507], [6.149, 6.765, 0.465], [6.019, 9.36, 2.814], [1.086, 9.409, 0.071], [10.066, 8.117, 6.228], [4.674, 10.85, 5.614], [3.278, 4.438, 0.771], [10.246, 6.741, 9.134], [3.677, 3.751, 4.377], [0.939, 5.033, 6.578], [8.786, 5.181, 5.573], [10.696, 9.943, 3.675], [4.158, 9.51, 8.609], [6.448, 1.002, 8.085], [7.079, 4.667, 8.427], [6.084, 3.086, 1.724], [1.292, 0.189, 7.818], [6.21, 10.278, 0.008], [8.758, 2.009, 3.063], [2.754, 6.577, 9.353], [8.749, 7.392, 2.901], [3.376, 6.918, 2.928], [0.546, 1.712, 1.439], [7.012, 8.238, 8.115], [3.681, 3.177, 7.886], [8.725, 1.707, 10.108], [0.208, 4.559, 3.303], [3.299, 1.255, 10.618], [4.809, 5.97, 6.514], [2.378, 8.131, 6.25], [8.813, 4.658, 0.72], [9.645, 2.147, 6.437]], "Mg": [[6.522, 2.82, 5.563], [6.116, 5.559, 3.446], [8.98, 9.837, 1.155], [0.619, 7.002, 1.515]], "O": [[2.833, 4.22, 6.247], [0.776, 8.705, 5.09], [6.8, 2.493, 3.598], [10.401, 8.642, 1.991], [2.339, 1.843, 8.739], [6.914, 5.092, 1.685], [1.006, 7.365, 10.466], [1.858, 5.631, 2.236], [0.09, 9.249, 7.91], [9.611, 3.34, 4.642], [1.678, 2.99, 3.715], [10.833, 3.543, 7.546], [7.524, 8.24, 1.421], [10.128, 10.155, 10.45], [2.519, 4.536, 9.374], [3.439, 6.778, 5.049], [5.749, 8.482, 9.89], [0.964, 1.323, 6.029], [2.995, 10.112, 6.776], [2.263, 8.528, 2.005], [7.985, 2.63, 0.95], [4.523, 10.299, 1.457], [7.813, 10.774, 9.423], [1.673, 0.076, 3.544], [4.636, 2.796, 0.339], [5.004, 4.686, 8.182], [7.617, 1.129, 6.304], [8.817, 8.297, 9.201], [9.993, 0.752, 8.077], [6.523, 10.233, 4.642], [1.994, 2.848, 0.535], [9.924, 5.941, 2.022], [9.47, 0.51, 4.787], [9.96, 0.456, 2.195], [1.294, 6.754, 7.681], [4.405, 4.55, 2.625], [8.927, 8.905, 4.475], [7.885, 3.749, 6.713], [6.724, 6.509, 7.124], [4.034, 6.325, 0.169], [10.2, 3.286, 1.997], [4.952, 0.414, 9.587], [8.482, 9.487, 6.95], [2.052, 0.15, 1.117], [3.847, 7.545, 7.82], [4.006, 9.632, 3.91], [7.235, 2.654, 9.095], [10.674, 1.881, 10.405], [10.295, 4.927, 10.123], [5.777, 9.895, 7.317], [10.856, 5.825, 4.928], [2.383, 10.11, 9.51], [7.603, 5.804, 10.072], [5.365, 7.316, 2.635], [3.682, 1.583, 4.567], [5.042, 1.881, 6.78], [7.268, 10.805, 1.659], [5.492, 4.53, 5.103], [9.515, 6.388, 7.182], [7.727, 6.267, 4.247]]}}, "run_times": ["r²SCAN response to a field in our DFT code, 4 runs (98 to 100 atoms): 27 to 31 s each on one H100."]}